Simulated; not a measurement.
{"formula": "Ru3Ir", "space_group": "Pmm2", "property": "electric field gradients and quadrupole couplings", "method": {"name": "r²SCAN", "program": "dft", "known_error": "These runs use's own PAW data, which differ from the ground state's."}, "notes": ["The gradients are for atoms at rest. Vzz is the tensor's principal value of largest size. A coupling is the size of eQVzz/h, for the isotope's tabulated quadrupole moment Q (Stone, IAEA, INDC(NDS)-0833, 2021). A site's number counts its element's sites in the structure's order.", "Spin–orbit coupling is left out, which can move the gradients at and beside Ir. In our tests it moved some heavy elements' by next to nothing, and Bi's in Bi₂Se₃ by over half."], "caution": "Some of these results are doubtful; see the notes after them.", "values": {"sites": {"Ru1": {"Vzz_1e21_V_per_m2": -0.54, "asymmetry": 0.15, "isotope": "101Ru", "quadrupole_coupling_size_MHz": 6.04, "highest_NQR_line_MHz": 1.8}, "Ru2": {"Vzz_1e21_V_per_m2": -0.54, "asymmetry": 0.35, "isotope": "101Ru", "quadrupole_coupling_size_MHz": 6.04, "highest_NQR_line_MHz": 1.77}, "Ru3": {"Vzz_1e21_V_per_m2": -0.76, "asymmetry": 0.27, "isotope": "101Ru", "quadrupole_coupling_size_MHz": 8.5, "highest_NQR_line_MHz": 2.51}, "Ir": {"Vzz_1e21_V_per_m2": -2.02, "asymmetry": 0.49, "Vzz_axis": "along b", "isotope": "191Ir", "quadrupole_coupling_size_MHz": 39.8, "highest_NQR_line_MHz": 20.7}}}, "structure": {"cell": {"a": 2.711, "b": 4.287, "c": 4.7}, "sites": [["Ru", "1a", 0, 0, 0], ["Ru", "1b", 0, 0.5, 0.3311], ["Ru", "1c", 0.5, 0, 0.4965], ["Ir", "1d", 0.5, 0.5, 0.8314]], "relaxed_in": "r²SCAN", "starting_structure": "a calculated one from the Alexandria database"}, "ground_state": {"method": "r²SCAN", "program": "dft", "energy_above_hull_meV_per_atom": 12, "magnetic_order": "none"}, "notes_on_the_results": {"notes": ["By Löwdin's projections in the DFT code, Ir's d orbitals hold 7.79 electrons, and dxy + dx²−y² − (dxz + dyz)/2 − dz² is +0.03, with z along the axis of Vzz. These counts move charge from anions to cations, so they compare only between sites with like neighbours, and to about 0.03 electron. A positive imbalance makes Vzz more positive, but uneven p orbitals, which aren't counted, often outweigh it.", "The gradient at Ir is less sure than the known error says.", "At Ru1, Ru2 and Ru3, a coarser mesh of k-points may change the gradient by up to a quarter, or by 0.04 × 10²¹ V/m² where it is small.", "The remaining notes are on the crystal's structure and ground state.", "The crystal lies 12 meV per atom above another structure of this formula, one from the Materials Project in space group P6_3/mmc."]}, "run_times": {"this_property": ["r²SCAN single point with electric field gradients (4 atoms, 17,748 k-points): 43 s on 16 vCPUs (Intel Xeon).", "r²SCAN single point with electric field gradients on a coarser k-mesh as a check (4 atoms, 7,056 k-points): 2.1 min on 4 vCPUs (Intel Xeon).", "r²SCAN single point (4 atoms, 3,740 k-points): 82 s on 4 vCPUs (Intel Xeon).", "Together these used 25 vCPU-minutes."]}}